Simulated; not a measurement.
{"formula": "C10Cl8", "space_group": "P2_1/c", "property": "point defect", "of": {"defect": "C vacancy", "site": ["C", "4e", 0.3433, 0.0636, 0.3029]}, "method": {"name": "DD-RSH-CAM supercell at one k-point, with the atoms held where r²SCAN+rVV10 left them after a search in PBEsol, and corrected for its size, with a higher spin's energy counted from its closed shell's by a second code", "program": "VASP 6.6.1, with our DFT code for the band gap and the permittivities, our DFT code for the energy of a higher spin against its closed shell, and pydefect 0.10.1 for the correction", "known_error": "This sort of defect wasn't checked systematically, but donors' levels deeper than 0.1 eV were 0.4 eV from measured ones on average, and anion vacancies' 0.2 eV. None of those checks against measurement had a state whose energy was counted from its closed shell's by a second code, as one is here."}, "notes": ["Charges from +2 to −2 were calculated, in a supercell of 144 atoms whose images lie 12.0 Å apart. There, at one mean-value k-point, away from Γ, VASP relaxed 17 defect structures with PBEsol, and then, with r²SCAN+rVV10, the best at each charge that the defect held. A relaxation stops, often at its first step in the second functional, once it is predicted to gain under 4 meV more in the first or 8 meV in the second, and that gain is counted. One that runs out of steps may have up to 50 meV left. The size correction (after Kumagai and Oba) uses a static permittivity of 2.4 to 4.3 by axis. Of three sites it is on the one that is lowest at a charge of 0, by 0.07 and 1.38 eV in PBEsol. Its other charges were started only there, and on another site its levels may differ. Of the ten sites that C has, only three were calculated.", "The remaining notes are on the crystal's structure and ground state.", "In a crystal of molecules, the gap in r²SCAN+rVV10 was typically 35 to 45% narrower than by G₀W₀ in our tests."], "caution": "Some of these results are doubtful; see the notes after them.", "structure": {"cell": {"a": 9.655, "b": 7.086, "c": 19.317, "beta": 111.02}, "sites": [["C", "4e", 0.0334, 0.1245, 0.2373], ["C", "4e", 0.0578, 0.1752, 0.1162], ["C", "4e", 0.0946, 0.6797, 0.4181], ["C", "4e", 0.1075, 0.1294, 0.316], ["C", "4e", 0.1248, 0.1243, 0.1924], ["C", "4e", 0.1238, 0.6185, 0.3006], ["C", "4e", 0.1855, 0.6376, 0.3769], ["C", "4e", 0.2596, 0.1053, 0.3477], ["C", "4e", 0.277, 0.0723, 0.2267], ["C", "4e", 0.3433, 0.0636, 0.3029], ["Cl", "4e", 0.0176, 0.1822, 0.3759], ["Cl", "4e", 0.1608, 0.2435, 0.5662], ["Cl", "4e", 0.1757, 0.7356, 0.5099], ["Cl", "4e", 0.2454, 0.5694, 0.2563], ["Cl", "4e", 0.3487, 0.1178, 0.4417], ["Cl", "4e", 0.3726, 0.6151, 0.4226], ["Cl", "4e", 0.3777, -0.0074, 0.1754], ["Cl", "4e", 0.4748, 0.4986, 0.156]], "relaxed_in": "r²SCAN+rVV10", "starting_structure": "a measured one from the Crystallography Open Database"}, "values": {"host_band_gap_eV": 4.1, "stable_charges": [0, -1, -2], "transition_levels": [{"charges": "0/-1", "above_valence_band_eV": 1.97, "below_conduction_band_eV": 2.13}, {"charges": "-1/-2", "above_valence_band_eV": 3.83, "below_conduction_band_eV": 0.26}]}, "ground_state": {"method": "r²SCAN+rVV10", "program": "our DFT code", "energy_above_hull_meV_per_atom": 128, "magnetic_order": "none"}, "notes_on_the_results": {"notes": ["VASP then ran DD-RSH-CAM on three of the defect's structures and on the perfect cell, with the atoms held. Those are the states that were stable in r²SCAN or might become so, and the hybrid hasn't tested any other charge. The valence-band top is the perfect cell's highest level, moved by r²SCAN's step from its k-point to the true top, and the gap of 4.1 eV is DD-RSH-CAM's by our DFT code. DD-RSH-CAM's share of exact exchange falls from 100% at short range to 29% at long range, which is the inverse of the crystal's electronic permittivity, and is half way between at 0.4 Å.", "As the Fermi level rises through the gap, the defect's charge goes from 0 to −1, then −2. (0/−1) lies 1.97 eV above the valence-band top and 2.13 eV below the conduction-band bottom. (−1/−2) lies 3.83 eV above the valence-band top and 0.26 eV below the conduction-band bottom. No positive state was found to be stable in the gap.", "Counting from the valence-band top, the study from r²SCAN+rVV10's energies, in HSE06's gap of 2.9 eV, has (0/−1) at 1.27 eV. That puts (0/−1) 1.64 eV below HSE06's conduction-band bottom.", "At a charge of 0, with two unpaired electrons and 33% of the atoms' spin on one Cl, one Cl atom nearby moves 1.4 Å towards the site, and then has 1 C at 1.67 Å, while 2 other Cl atoms move 0.9 to 1.2 Å, and two C have formed a bond of 1.41 Å. At a charge of −1, with one unpaired electron and 69% of the atoms' spin on three C, one Cl atom nearby moves 1.3 Å away from the site, and then has 6 Cl at 2.93 to 3.51 Å and 1 C at 3.50 Å, while 3 other Cl atoms move 1.0 to 1.3 Å, and two C have formed a bond of 1.41 Å. At a charge of −2, one Cl atom nearby moves 1.5 Å away from the site, and then has 5 Cl at 2.86 to 3.48 Å, while 3 other Cl atoms move 1.0 to 1.2 Å, and two C have formed a bond of 1.41 Å.", "Where a closed shell's last filled and first empty orbitals lay close in energy and were at least partly localised, our DFT code relaxed it in r²SCAN+rVV10 both without spin and as a triplet. For the charge of 0, where they lay 0.57 eV apart, the triplet lies 0.06 eV higher than the closed shell. So the spin at 0 is unsure in r²SCAN+rVV10. For the charge of −2, where they lay 0.15 eV apart, the triplet puts an electron into the conduction band, and so isn't counted as a state of the defect; its total energy is 0.67 eV higher than the closed shell's. Our DFT code then ran DD-RSH-CAM on both spins, each held at its own structure in r²SCAN+rVV10. The higher spin's energy is VASP's for the closed shell plus our DFT code's difference, and its atoms' spins are our DFT code's, by Hirshfeld's partition. In DD-RSH-CAM the triplet at 0 is 0.32 eV lower than the closed shell, and takes its place. In DD-RSH-CAM the triplet at −2 is 0.34 eV higher than the closed shell. At the closed shell's structure instead, the triplet lies 0.49 eV higher than the closed shell. No state with opposed spins and no net moment was sought.", "At a charge of 0, DD-RSH-CAM leaves a force of 0.8 eV/Å, net of any in the perfect cell, on an atom, so that state might gain up to some tenths of an eV by relaxing.", "That near the conduction-band bottom, and at so high a charge, (−1/−2) may not lie in the gap at all, given the error of the correction for the cell's size.", "Each charge's spin was chosen at a k-point that splits degenerate levels, and in PBEsol unless another came close there or a triplet was run as above, so a higher one may be the true one. Only the nearest neighbours are listed, so longer bonds may be left out."]}, "run_times": {"this_property": ["Our DFT code, r²SCAN DFPT permittivity and Born charges with their ground state (72 atoms, 12 k-points, further k-points of its own for the field's response): 1.8 min on 16 vCPUs (Intel Xeon).", "Our DFT code, RPA@r²SCAN dielectric matrix at one q-point with its ground state (72 atoms, 2 k-points, 5,146 empty bands, 100 eV screening cutoff): 15 min on 16 vCPUs (Intel Xeon).", "Our DFT code, DD-RSH-CAM single point (72 atoms, 4 k-points): 4.0 min on 32 vCPUs (Intel Xeon).", "Our DFT code, DD-RSH-CAM's screened stand-in single point with band energies (72 atoms, 4 k-points, bands at 3 k-points): 8.7 min on 32 vCPUs (Intel Xeon).", "Our DFT code, r²SCAN single point, 2 runs (72 atoms): 8 s (8 k-points) and 27 s (36 k-points) on 16 vCPUs (Intel Xeon).", "Our DFT code, r²SCAN single point with band energies, 4 runs (72 atoms): from 30 s (18 k-points, bands at 4 k-points) to 74 s (8 k-points, bands at 38 k-points) on 16 vCPUs, summing to 3.6 min.", "Our DFT code, HSE06 single point with band energies (72 atoms, 4 k-points, bands at 3 k-points): 4.3 min on 32 vCPUs (Intel Xeon).", "Our DFT code, r²SCAN DFPT Γ-point phonons, permittivity and Born charges with their ground state (72 atoms, 12 k-points, further k-points of its own for the field's response): 8.0 min on 16 vCPUs (Intel Xeon).", "pydefect, finite-size charge corrections, 18 runs: 2 to 5 s each on 4 vCPUs, summing to 59 s.", "Our DFT code, r²SCAN+rVV10 relaxation of a supercell's atoms, to compare its spins, 4 runs (143 atoms, 1 k-point): from 2.8 min (4 steps) to 25 min (spin-polarised, 6 steps) on 4 vCPUs (Intel Xeon), summing to 50 min.", "Our DFT code, DD-RSH-CAM single point of a supercell, to compare its spins, 5 runs (143 atoms, 1 k-point): from 7.5 min to 22 min (spin-polarised) on 4 vCPUs (Intel Xeon), summing to 81 min.", "Its runs, timed or not, include those on the perfect crystal, and the semilocal search for the defect's structures."]}}